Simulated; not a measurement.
{"formula": "Sc5IrPd4", "space_group": "P4/mmm", "property": "orbital make-up of the electronic states", "method": {"name": "r²SCAN, with Löwdin's projections of the states", "program": "our DFT code", "known_error": "In our tests on 61 crystals, our DFT code and VASP agreed within 0.05 eV on a centre and 1 point on a share nine times in ten, but another choice of orbitals often changes a share by 10 to 60% of itself, and typically moves a centre by 0.1 eV, or by 0.3 for an early metal's d and 0.7 for a metal's p."}, "notes": ["Our DFT code projects the states on free atoms' orbitals, made orthogonal by Löwdin's method, and our own script averages over energy, so counts and shares are approximate.", "A shell's centre is the mean energy of the middle 80% of its filled states, over all its element's atoms, and its marks are the means around their 10% and 90% points. Its count includes its share of the bonds, so a formally empty shell has one too.", "Energies are from the Fermi level, and states are counted down to −12 eV, or −17 for Sc 3d. A shell may have gaps between its marks, so its centre is a mean and needn't be a level. Weight in a distant band can pull a mark far out, and the centre too.", "Densities of states are of both spins, and are converged to about 5%, except beside narrow peaks and in dips. Those at the Fermi level are averaged over about 0.1 eV, so beside a steep edge they take in its tail.", "The rest of the states lies in shells that aren't named, such as most elements' outer s, or in no orbital, as between the atoms. Most metals' empty p shells aren't projected on, so their neighbours' counts and shares take in part of that weight.", "The d shell of Sc is wide enough to take in part of the neighbours' states, so its weight in the filled states and at the Fermi level can be too high.", "These states are calculated without spin–orbit coupling, which would split Ir 5d."], "caution": "The crystal's structure or ground state is in some doubt; see the notes after the results.", "structure": {"cell": {"a": 3.255, "c": 16.607}, "sites": [["Sc", "1a", 0, 0, 0], ["Sc", "2g", 0, 0, 0.2015], ["Sc", "2g", 0, 0, 0.4038], ["Ir", "1d", 0.5, 0.5, 0.5], ["Pd", "2h", 0.5, 0.5, 0.1012], ["Pd", "2h", 0.5, 0.5, 0.3018]], "relaxed_in": "r²SCAN", "starting_structure": "a calculated one from the Alexandria database"}, "values": {"filled_shells": {"Sc 3d": {"electrons_per_atom": 1.8, "centre_eV": -2.64, "lower_mark_eV": -4.7, "upper_mark_eV": -0.4}, "Ir 5d": {"electrons_per_atom": 8.1, "centre_eV": -3.17, "lower_mark_eV": -4.5, "upper_mark_eV": -1.9}, "Pd 4d": {"electrons_per_atom": 9.3, "centre_eV": -3.73, "lower_mark_eV": -4.6, "upper_mark_eV": -2.6}}, "states_at_the_fermi_level_per_eV_per_atom": 0.56, "mean_states_per_eV_per_atom_in_ranges_from_the_fermi_level": {"−1.5 to 0 eV": 0.43, "−0.3 to 0 eV": 0.53, "0 to 0.3 eV": 0.64, "0 to 1.5 eV": 1.03}, "shares_at_the_fermi_level_percent": {"Sc 3d": 50, "Pd 4d": 13, "Ir 5d": 8, "the rest": 29}, "states_at_the_fermi_level_per_eV_per_atom_of_its_element": {"Sc 3d": 0.56, "Ir 5d": 0.43, "Pd 4d": 0.19}}, "ground_state": {"method": "r²SCAN", "program": "our DFT code", "energy_above_hull_meV_per_atom": 9, "magnetic_order": "antiferromagnetic", "kind_of_order_is_decided_in_this_method": false}, "notes_on_the_results": {"notes": ["Within 1.5 eV of the Fermi level the density of states, per eV and atom and averaged over about 0.1 eV, is highest (1.58) at +1.10 eV. Within 1.5 eV of the Fermi level it is lowest (0.32) at the lower end of that range.", "The remaining notes are on the crystal's structure and ground state.", "The magnetic order is undecided, since the lowest states are too close to rank with confidence. DFT often gives a metal weak moments that the real one lacks, so this one's may not be real."]}, "run_times": {"this_property": ["Our DFT code, r²SCAN single point with density of states, 3 runs (20 atoms, 1,200-point k-mesh for the density of states, spin-polarised): from 2.4 min (363 k-points) to 4.7 min (768 k-points) on 16 vCPUs (AMD EPYC), summing to 10 min."]}}